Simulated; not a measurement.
{"formula": "Hg2GeSiP4", "space_group": "I-4", "property": "infrared spectrum", "method": {"name": "r²SCAN, from the harmonic vibrations at Γ and the Born charges", "program": "dft", "known_error": "In our tests of r²SCAN on 200 measured infrared and Raman lines of 41 crystals, half of the frequencies were within 1.6% and nine in ten within 7%, soft ones worst, but no intensity was compared with a measurement."}, "notes": ["By symmetry, the optical modes are 3A, seen in Raman spectra alone; and 6B + 6E, seen in both Raman and infrared spectra.", "Only a few kinds of bond are examined in naming a mode's motion, so it may also stretch others.", "The lines are at their harmonic, transverse frequencies. Stability away from Γ wasn't calculated. Intensities are areas, averaged over directions and for a mole of the formula as it's written. A relative one has the largest as 100, and is null where symmetry forbids the line. Brackets give the direction of the field that is absorbed. Only the main shares of the kinetic energy are given.", "The values leave out spin–orbit coupling."], "caution": "The crystal's structure or ground state is in some doubt; see the notes after the results.", "structure": {"cell": {"a": 5.691, "c": 10.748}, "sites": [["Hg", "2a", 0, 0, 0], ["Hg", "2c", 0, 0.5, 0.25], ["Ge", "2b", 0, 0, 0.5], ["Si", "2d", 0, 0.5, 0.75], ["P", "8g", 0.2124, 0.2562, 0.628]], "relaxed_in": "r²SCAN", "starting_structure": "a calculated one from the Open Quantum Materials Database"}, "values": {"infrared_active_lines": 12, "strongest_line_cm-1": 456, "its_intensity_km_per_mol": 1019, "total_intensity_km_per_mol": 2980, "highest_polar_longitudinal_frequency_cm-1": 472, "lines": [{"frequency_cm-1": 42, "symmetry": "E (⊥ c)", "relative_intensity": 0, "raman_active": true, "kinetic_energy": "Hg 89%"}, {"frequency_cm-1": 58, "symmetry": "B (∥ c)", "relative_intensity": 0, "raman_active": true, "kinetic_energy": "Hg 93%"}, {"frequency_cm-1": 66, "symmetry": "B (∥ c)", "relative_intensity": 3, "raman_active": true, "kinetic_energy": "Hg 34%, Ge 30%, P 23%"}, {"frequency_cm-1": 108, "symmetry": "E (⊥ c)", "relative_intensity": 13, "raman_active": true, "kinetic_energy": "Ge 36%, Hg 32%, P 24%"}, {"frequency_cm-1": 201, "symmetry": "E (⊥ c)", "relative_intensity": 18, "raman_active": true, "kinetic_energy": "P 41%, Ge 26%, Si 25%"}, {"frequency_cm-1": 246, "symmetry": "B (∥ c)", "relative_intensity": 22, "raman_active": true, "kinetic_energy": "P 45%, Ge 37%"}, {"frequency_cm-1": 278, "symmetry": "E (⊥ c)", "relative_intensity": 15, "raman_active": true, "kinetic_energy": "P 92%"}, {"frequency_cm-1": 290, "symmetry": "B (∥ c)", "relative_intensity": 16, "raman_active": true, "kinetic_energy": "P 80%, Si 17%"}, {"frequency_cm-1": 301, "symmetry": "A", "relative_intensity": null, "raman_active": true, "kinetic_energy": "P 100%"}, {"frequency_cm-1": 313, "symmetry": "A", "relative_intensity": null, "raman_active": true, "kinetic_energy": "P 100%"}, {"frequency_cm-1": 352, "symmetry": "E (⊥ c)", "relative_intensity": 53, "raman_active": true, "kinetic_energy": "P 72%, Ge 24%", "motion": "stretches Ge–P"}, {"frequency_cm-1": 364, "symmetry": "A", "relative_intensity": null, "raman_active": true, "kinetic_energy": "P 100%"}, {"frequency_cm-1": 366, "symmetry": "B (∥ c)", "relative_intensity": 3, "raman_active": true, "kinetic_energy": "P 82%, Ge 16%", "motion": "stretches Ge–P"}, {"frequency_cm-1": 456, "symmetry": "E (⊥ c)", "relative_intensity": 100, "raman_active": true, "kinetic_energy": "Si 56%, P 44%", "motion": "stretches Si–P"}, {"frequency_cm-1": 459, "symmetry": "B (∥ c)", "relative_intensity": 49, "raman_active": true, "kinetic_energy": "Si 51%, P 49%", "motion": "stretches Si–P"}]}, "ground_state": {"method": "r²SCAN", "program": "dft", "energy_above_hull_meV_per_atom": 4, "magnetic_order": "none"}, "notes_on_the_results": {"notes": ["The Born charges, as means over directions and each element's atoms, are 2.37 for Hg, 2.33 for Ge, 2.21 for Si and −2.32 for P. A line's dipole needn't follow from the mean Born charges, since their principal values run from −2.82 to −1.89 for P.", "The remaining notes are on the crystal's structure and ground state.", "Without spin–orbit coupling, a narrow gap in r²SCAN of a compound of Sb, Te, Hg or Tl can be too wide as well as too narrow."]}, "run_times": {"this_property": ["r²SCAN DFPT Γ-point phonons, permittivity and Born charges with their ground state (8 atoms, 128 k-points, 432-point k-mesh for the density and further k-points of its own for the field's response): 82 s on 16 vCPUs (AMD EPYC)."]}}